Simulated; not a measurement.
{"formula": "FeCo3", "space_group": "P-1", "property": "plasma frequency and Fermi velocity", "method": {"name": "r²SCAN", "program": "The DFT code and BoltzTraP2 26.3.1", "known_error": "In our tests on 28 metals, its plasma frequencies missed the measured ones by 13% in the median and were mostly too high, most of all in the magnets Fe and FeSn, at 1.7 and 2.6 times the measured."}, "notes": ["BoltzTraP2 interpolated the bands from 10980 irreducible k-points. The sums over the Fermi surface are at 300 K, without spin–orbit coupling. The plasma frequency is Drude's, unscreened. All electrons are taken to have one mean free path λ, which isn't calculated. Correlations that make electrons heavier are left out.", "These are the figures of the magnetic order that is given, and can change much with that order.", "The remaining notes are on the crystal's structure and ground state.", "r²SCAN puts the magnetic metals Cr, Fe and Co too low in energy beside many of their compounds, so one that has been made can seem unstable, most of all where that element is among its competing phases.", "r²SCAN can give a metal moments that are too large, or that the real one lacks, and can choose the wrong order."], "values": {"plasma_frequency_eV": 7.37, "rms_fermi_velocity_1e5_m_per_s": 5.59, "resistivity_times_mean_free_path_1e-16_ohm_m2": 6.77, "lowest_plasma_frequency_eV": 7.29, "highest_plasma_frequency_eV": 7.5, "resistivity_times_mean_free_path_along_best_axis_1e-16_ohm_m2": 6.1, "resistivity_times_mean_free_path_along_worst_axis_1e-16_ohm_m2": 7.6, "spin_polarisation_of_current_percent": 61}, "structure": {"cell": {"a": 4.669, "b": 4.673, "c": 4.674, "alpha": 117.03, "beta": 95.06, "gamma": 95.4}, "sites": [["Fe", "2i", 0.1276, 0.3115, 0.0639], ["Co", "2i", 0.1263, 0.8129, 0.5628], ["Co", "2i", 0.3743, 0.9406, 0.1884], ["Co", "2i", 0.3746, 0.4369, 0.6892]], "relaxed_in": "r²SCAN", "starting_structure": "a calculated one from the Alexandria database"}, "ground_state": {"method": "r²SCAN", "program": "dft", "energy_above_hull_meV_per_atom": 22, "magnetic_order": "ferromagnetic"}, "notes_on_the_results": {"notes": ["The plasma frequency is 7.50 eV at 12° from [011], 7.31 at 21° from a and 7.29 at 17° from [1−11], with a root mean square of 7.37.", "The resistivity times λ is 6.10 × 10⁻¹⁶ Ω m² at 12° from [011], 6.77 at 2° from a and 7.60 at 6° from [01−1], with a harmonic mean of 6.77.", "The mean plasma frequency is 6.60 eV for the majority spin and 3.27 eV for the minority spin, which add in squares. In these sums the two spins have 0.13 and 0.61 states per eV and atom, with root-mean-square velocities of 12.0 and 2.73 × 10⁵ m/s. With one relaxation time, the current's spin polarisation is 61%, in favour of the majority spin."]}, "run_times": {"this_property": ["r²SCAN single point with band energies, 41 runs (8 atoms, 1,080 k-points, spin-polarised): from 32 s (bands at 439 k-points) to 50 s (bands at 437 k-points) on 16 vCPUs (AMD EPYC), summing to 28 min.", "BoltzTraP2, band interpolation and Boltzmann transport, 2 runs (8 atoms, 14 bands): 24 s (452 irreducible k-points) and 38 s (1,310 irreducible k-points) on 4 vCPUs (AMD EPYC).", "BoltzTraP2, band interpolation and Boltzmann transport, 2 runs (8 atoms, 14 bands): 49 s (3,751 irreducible k-points) and 4.8 min (10,980 irreducible k-points) on 32 vCPUs (AMD EPYC).", "Together these used 11 vCPU-hours."]}}